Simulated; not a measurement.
{"subject": "A step of wet etching: the Ga–O bond of Ga(OH)₂(H₂O)–OGa(OH)₂(H₂O), attacked in water by NH₃, with 3 further water molecules", "context": "The cluster is a free molecule that stands for one site of Ga₂O₃, with no lattice to hold it. A metal starts with at most four neighbours here, fewer than it has in many solids, and so may react far more easily than its film. Its levels include its uptake of water, which is taken to be fast, so they aren't like for like with a nonmetal's. It can take up only the case's own few waters, which it shares with any second metal, so it may still have too few. The etchant is met in ammonia and the SC-1 clean. Clusters and etchants are crossed systematically, so this needn't be a workable etch, and one step's rate isn't a film's etch rate.", "cluster_smiles": "[OH][Ga]([OH])(<-[OH2])[O:2][Ga:1]([OH])([OH])<-[OH2]", "etchant_smiles": "[NH3:3]", "numbered_atoms": "1 is the centre, 2 leaves it, and 3 or an atom like it attacks. Protons on N, O, S and halogens are free to move, so the names are of the starting forms.", "total_charge": 0, "method": {"search": "A learned potential (OrbMol-v2), with a correction for the solvent that we fitted to DFT, searched at random for the complexes, intermediates and saddles, with protons passing directly or by way of the other molecules. It kept only paths on which the named etchant breaks the named bond, though a water may bind the centre too, and which leave the cluster's other bonds whole. So an attack by another of the molecules, on another bond or on a capping group may be faster. It also left out structures with a further bridge to a metal, which can be much lower. Most of that search ran on a quicker network that we taught to copy the potential, which then refined the lowest. A second search tried more of the waters on each metal, and other ways of sharing them and their protons, at the minima and saddles of the likelier paths, and a third did so again at those that then seemed to decide the barrier. DFT converged those that seemed clearly lower, and ωB97M-V chose among them. B3LYP-D4 binds each of a metal's ligands about 10 kJ/mol more weakly than ωB97M-V. That, and its liking for H₃O⁺, were then allowed for in choosing those forms, the paths and the side wells. All structures are closed shells, so no path by way of radicals, or of the solid's own electrons and holes, was searched.", "structures_and_vibrations": "B3LYP-D4 in PySCF, in a C-PCM continuum of water with SMD's radii (but at least 2 Å for metals), then converged the lowest candidates, followed each saddle downhill to both its ends by relaxations in short steps, and gave the vibrations, by differences of its forces. Its basis is def2-SVP on H to F, and def2-TZVP on heavier atoms without the main groups' f functions, with diffuse functions on N, chalcogens and halogens. Every structure, vibration and energy here is from DFT or beyond. ", "energies": "Final energies are single points by PySCF, in the def2-TZVPD basis with density fitting, in SMD's continuum of water at 25 °C, with SMD18's radii for Br and I and at least 2 Å for each metal. Elements past Kr have def2's scalar-relativistic core potentials, and there is no other relativity, no spin–orbit coupling and no counterpoise correction. The second continuum is C-PCM, with 1.2 times the van der Waals radii (1.32 Å for H, and at least 2.4 Å for metals) and no surface tensions. The values in a vacuum are on the same structures. There most ions with two or more negative charges don't bind their last electrons, which only the basis holds in. CCSD(T) is a composite estimate of its basis limit in a vacuum, with ωB97M-V's solvation energy added: Hartree–Fock in quadruple zeta, MP2's correlation extrapolated from triple and quadruple zeta (both by PySCF), and Psi4's DLPNO-CCSD(T) less its local MP2 in triple zeta, with its normal cut-offs, but for a tight one on pairs and looser ones on triples. The bases are jun-cc-pV(n+d)Z for H, B to F and Al to Cl, cc-pwCVnZ for the d block, and aug-cc-pwCVnZ less its highest diffuse shell for the heavier p block, with core potentials from Cu on. The d block's outer cores and the heavier p block's d shells are correlated, and other cores are frozen. On 14 small reactions of ours, the local approximation was 0.014 eV (0.6% of their mean size) from canonical CCSD(T) on average, and at most 0.04 eV (3%), and bound every complex a little too weakly.", "charges_and_bond_orders": "Charges, Wiberg's bond orders (both in intrinsic atomic orbitals) and frontier levels are ωB97M-V's in SMD. Atoms are numbered by their lines in that point's own structure, and angles are in degrees.", "free_energies": "A free energy adds to each method's energy the zero-point and thermal terms of a rigid rotor and harmonic oscillator, with Grimme's free-rotor entropy for soft modes, at 1 mol/L. Each state is the lowest arrangement that was found for it, with no symmetry number or entropy of conformers, so values are for one bond. Changes of conformer and of hydrogen bonds, the moves of protons away from an intermediate's centre or within the reactants' and products' complexes, and a metal's uptake of water are all taken to be fast.", "barriers_and_rates": "The barrier is the largest rise in free energy along the path, from the separate reactants, their complex, or any intermediate that is reached before that rise's top. B3LYP-D4, with estimated thermal terms, judges which minima off the path are so reached. But where such a minimum seemed deep enough to raise the barrier, and its way in lay within about 30 kJ/mol of that top, ωB97M-V at 25 °C settles it for all methods. Every method's barrier is along the path that is lowest by ωB97M-V, which needn't be its own lowest. Rates are Eyring's, with no tunnelling or recrossing. The continuum is that of pure water at 25 °C at every temperature, which is a rough stand-in for a hot or concentrated bath, and its own entropy is counted in the energy. Bringing molecules together costs a gas's entropy here, so a barrier from the separate reactants probably grows too fast with temperature, by roughly 15 kJ/mol in 100 K, and these rates give no reliable activation energy."}, "known_errors": "These calculations missed their check against measurements, in every method. On 31 measured rates of molecules in water, ωB97M-V's barriers are 13 kJ/mol (17%) off on average, which is over a hundredfold in rate. It orders 49 of 53 clearly different pairs of molecules' rates rightly, but its differences are about as far off as the measured ones are large. Against 19 etch rates of Si, Ge and their compounds, each taken as one site's barrier, it's 27 kJ/mol (30%) off, and orders only 16 of 21 clear pairs rightly, so it doesn't predict selectivities. Its 22 activation energies are 30 kJ/mol (51%) too low on average. No molecule tested an oxidation, fluoride's attack on Si, or any bond of Si or Ge but Si–O, and nothing tested HfO₂, ZrO₂, a low-k film or any III–V compound but AlN. For metals, ωB97M-V's barriers are 15 kJ/mol (29%) too low on average for eight exchanges on dissolved Al and Ga. Against nine etch rates of metals' oxides they are 44 (54%) too low, and order only 8 of 14 clear pairs rightly. In our own tests, three new searches in place of the one, with an earlier and less thorough way of following them up, moved 102 barriers by 4 kJ/mol (6%) on average, 13 of them by over 10, and by at most 26. Converging and vibrating the structures again in a triple-zeta basis on every atom moved 21 smaller cases' barriers by 1.2 kJ/mol (1.4%) on average, and by at most 4. The forces leave out the grid's response. Adding it, on a finer grid, moved 34 structures' free energies by 0.3 kJ/mol on average (0.4% of a typical barrier), and by at most 3.", "separate_reactants": {"about": "The zero of every level is the cluster alone at 1 mol/L, and the etchant together with its waters at 1 mol/L, each in the continuum. The cluster's form has OH(Ga) and OH(Ga)(Ga) in place of the named form's O(Ga)(Ga) and OH₂(Ga), since none was found that is clearly lower by ωB97M-V. Its metal has taken up no more water there, so the other levels include any that it then binds.", "cluster": {"centre": "Ga6", "centre's_charge": 1.41, "centre's_neighbours": [{"atoms": "Ga6–O5", "group": "OH(Ga), which leaves", "length_ang": 1.939, "bond_order": 0.45, "charge": -0.82, "hydrogen_bonds_accepted": 0}, {"atoms": "Ga6–O7", "group": "OH", "length_ang": 1.832, "bond_order": 0.71, "charge": -0.93, "hydrogen_bonds_accepted": 0, "angle_from_the_leaving_atom": 109}, {"atoms": "Ga6–O8", "group": "OH", "length_ang": 1.834, "bond_order": 0.71, "charge": -0.94, "hydrogen_bonds_accepted": 0, "angle_from_the_leaving_atom": 111}, {"atoms": "Ga6–O9", "group": "OH", "length_ang": 1.877, "bond_order": 0.58, "charge": -0.85, "hydrogen_bonds_accepted": 1, "angle_from_the_leaving_atom": 97}], "highest_filled_eV": -10.924, "lowest_empty_eV": 0.273}, "etchant_with_its_waters": {"molecules": "NH₃ + 3 H₂O", "highest_filled_eV": -10.594, "imaginary_modes_counted_as_real_per_cm": ["14i"]}}, "mechanism": "binding first: the metal takes a new group, beside its waters or in place of one, and the bond breaks afterwards", "lowest_path_found": [{"point": "the reactants' complex", "molecules": "Ga₂H₇O₇⁻ + NH₄⁺ + 3 H₂O", "free_energy_at_25_C_kJ_per_mol": {"ωB97M-V": -20.9, "PBE0-D3(BJ)": -27.6, "r²SCAN-D4": -30.9, "LC-ωPBE-D3(BJ)": -19.9, "ωB97M-V in C-PCM": -36.1}, "energy_without_thermal_terms_by_ωB97M-V_kJ_per_mol": -108.7, "centre": "Ga6", "centre's_charge": 1.36, "centre's_neighbours": [{"atoms": "Ga6–O5", "group": "OH(Ga), which leaves", "length_ang": 1.911, "bond_order": 0.49, "charge": -0.84, "hydrogen_bonds_accepted": 0}, {"atoms": "Ga6–O7", "group": "OH", "length_ang": 1.855, "bond_order": 0.64, "charge": -0.92, "hydrogen_bonds_accepted": 1, "angle_from_the_leaving_atom": 105}, {"atoms": "Ga6–O8", "group": "OH", "length_ang": 1.857, "bond_order": 0.64, "charge": -0.89, "hydrogen_bonds_accepted": 1, "angle_from_the_leaving_atom": 110}, {"atoms": "Ga6–O11", "group": "OH", "length_ang": 1.847, "bond_order": 0.7, "charge": -0.94, "hydrogen_bonds_accepted": 0, "angle_from_the_leaving_atom": 103}]}, {"point": "saddle 1", "what": "Between the two ends of its descents, Ga6–N10 forms.", "unstable_mode_per_cm": "146i", "that_mode_mostly_changes": ["Ga6–N10"], "free_energy_at_25_C_kJ_per_mol": {"ωB97M-V": 17.4, "PBE0-D3(BJ)": 14.8, "r²SCAN-D4": 8.9, "LC-ωPBE-D3(BJ)": 20.6, "ωB97M-V in C-PCM": 4.1}, "energy_without_thermal_terms_by_ωB97M-V_kJ_per_mol": -63.6, "centre": "Ga6", "centre's_charge": 1.36, "centre's_neighbours": [{"atoms": "Ga6–O5", "group": "OH(Ga), which leaves", "length_ang": 1.903, "bond_order": 0.49, "charge": -0.82, "hydrogen_bonds_accepted": 0}, {"atoms": "Ga6–O7", "group": "OH", "length_ang": 1.829, "bond_order": 0.73, "charge": -0.92, "hydrogen_bonds_accepted": 0, "angle_from_the_leaving_atom": 115}, {"atoms": "Ga6–O8", "group": "OH₂", "length_ang": 1.936, "bond_order": 0.47, "charge": -0.72, "hydrogen_bonds_accepted": 0, "angle_from_the_leaving_atom": 100}, {"atoms": "Ga6–O9", "group": "OH", "length_ang": 1.843, "bond_order": 0.66, "charge": -0.88, "hydrogen_bonds_accepted": 1, "angle_from_the_leaving_atom": 113}, {"atoms": "Ga6–N10", "group": "NH₃", "length_ang": 2.872, "bond_order": 0.12, "charge": -0.83, "hydrogen_bonds_accepted": 1, "angle_from_the_leaving_atom": 70}]}, {"point": "intermediate 1", "what": "an intermediate with the bond whole, and a new group other than water on the metal", "molecules": "Ga₂H₁₁NO₇ + 3 H₂O", "free_energy_at_25_C_kJ_per_mol": {"ωB97M-V": -20.5, "PBE0-D3(BJ)": -18.4, "r²SCAN-D4": -28.9, "LC-ωPBE-D3(BJ)": -14.5, "ωB97M-V in C-PCM": -33.4}, "energy_without_thermal_terms_by_ωB97M-V_kJ_per_mol": -112.1, "centre": "Ga6", "centre's_charge": 1.32, "centre's_neighbours": [{"atoms": "Ga6–O5", "group": "OH(Ga), which leaves", "length_ang": 1.936, "bond_order": 0.47, "charge": -0.83, "hydrogen_bonds_accepted": 0}, {"atoms": "Ga6–O7", "group": "OH", "length_ang": 1.878, "bond_order": 0.61, "charge": -0.89, "hydrogen_bonds_accepted": 1, "angle_from_the_leaving_atom": 119}, {"atoms": "Ga6–O8", "group": "OH", "length_ang": 1.854, "bond_order": 0.69, "charge": -0.94, "hydrogen_bonds_accepted": 0, "angle_from_the_leaving_atom": 115}, {"atoms": "Ga6–N10", "group": "NH₃", "length_ang": 2.084, "bond_order": 0.4, "charge": -0.77, "hydrogen_bonds_accepted": 0, "angle_from_the_leaving_atom": 89}, {"atoms": "Ga6–O11", "group": "OH₂", "length_ang": 2.122, "bond_order": 0.34, "charge": -0.72, "hydrogen_bonds_accepted": 0, "angle_from_the_leaving_atom": 89}]}, {"point": "saddle 2", "what": "Between the two ends of its descents, Ga6–O5 breaks.", "unstable_mode_per_cm": "78i", "that_mode_mostly_changes": ["O5–Ga6"], "free_energy_at_25_C_kJ_per_mol": {"ωB97M-V": 3.1, "PBE0-D3(BJ)": 0.1, "r²SCAN-D4": -7.3, "LC-ωPBE-D3(BJ)": 5.8, "ωB97M-V in C-PCM": -10.6}, "energy_without_thermal_terms_by_ωB97M-V_kJ_per_mol": -83.5, "centre": "Ga6", "centre's_charge": 1.33, "centre's_neighbours": [{"atoms": "Ga6–O5", "group": "OH(Ga), which leaves", "length_ang": 2.758, "bond_order": 0.12, "charge": -0.88, "hydrogen_bonds_accepted": 0}, {"atoms": "Ga6–O7", "group": "OH", "length_ang": 1.842, "bond_order": 0.7, "charge": -0.94, "hydrogen_bonds_accepted": 0, "angle_from_the_leaving_atom": 77}, {"atoms": "Ga6–O8", "group": "OH", "length_ang": 1.849, "bond_order": 0.66, "charge": -0.9, "hydrogen_bonds_accepted": 1, "angle_from_the_leaving_atom": 86}, {"atoms": "Ga6–O9", "group": "OH", "length_ang": 1.876, "bond_order": 0.59, "charge": -0.87, "hydrogen_bonds_accepted": 1, "angle_from_the_leaving_atom": 82}, {"atoms": "Ga6–N10", "group": "NH₃", "length_ang": 2.035, "bond_order": 0.45, "charge": -0.77, "hydrogen_bonds_accepted": 0, "angle_from_the_leaving_atom": 175}]}, {"point": "the products' complex", "molecules": "GaH₅O₄ + GaH₆NO₃ + 3 H₂O", "free_energy_at_25_C_kJ_per_mol": {"ωB97M-V": -2.3, "PBE0-D3(BJ)": -11.9, "r²SCAN-D4": -13.8, "LC-ωPBE-D3(BJ)": -3.8, "ωB97M-V in C-PCM": -12.7}, "energy_without_thermal_terms_by_ωB97M-V_kJ_per_mol": -86.9, "centre": "Ga6", "centre's_charge": 1.37, "centre's_neighbours": [{"atoms": "Ga6–O5", "group": "OH(Ga), which leaves", "length_ang": 4.641, "bond_order": 0, "charge": -0.89, "hydrogen_bonds_accepted": 1}, {"atoms": "Ga6–O7", "group": "OH", "length_ang": 1.853, "bond_order": 0.65, "charge": -0.9, "hydrogen_bonds_accepted": 1}, {"atoms": "Ga6–O8", "group": "OH", "length_ang": 1.859, "bond_order": 0.62, "charge": -0.88, "hydrogen_bonds_accepted": 1}, {"atoms": "Ga6–O9", "group": "OH", "length_ang": 1.846, "bond_order": 0.71, "charge": -0.94, "hydrogen_bonds_accepted": 0}, {"atoms": "Ga6–N10", "group": "NH₃", "length_ang": 1.996, "bond_order": 0.48, "charge": -0.79, "hydrogen_bonds_accepted": 0}]}], "barrier": {"at_25_C_kJ_per_mol": {"ωB97M-V": 38.3, "PBE0-D3(BJ)": 42.4, "r²SCAN-D4": 39.8, "LC-ωPBE-D3(BJ)": 40.5, "ωB97M-V in C-PCM": 40.2}, "range_over_the_methods_kJ_per_mol": 4.1, "that_range_as_percent_of_ωB97M-V's_barrier": 11, "by_ωB97M-V_it_runs": "from the reactants' complex to saddle 1", "its_parts_by_ωB97M-V_kJ_per_mol": {"energy_in_a_vacuum": 38.3, "the_continuum": 6.8, "zero_point_energy": -6.6, "thermal_enthalpy": 0.0, "minus_T_times_entropy": -0.2}, "the_same_rise_by_the_structures'_B3LYP-D4_kJ_per_mol": 46.1}, "rates": [{"celsius": 25, "barrier_by_ωB97M-V_kJ_per_mol": 38.3, "log10_of_the_rate_per_second_with_1_mol_per_L_of_etchant": {"ωB97M-V": 6.1, "PBE0-D3(BJ)": 5.4, "r²SCAN-D4": 5.8, "LC-ωPBE-D3(BJ)": 5.7, "ωB97M-V in C-PCM": 5.8}}, {"celsius": 80, "barrier_by_ωB97M-V_kJ_per_mol": 38.5, "log10_of_the_rate_per_second_with_1_mol_per_L_of_etchant": {"ωB97M-V": 7.2, "PBE0-D3(BJ)": 6.6, "r²SCAN-D4": 6.9, "LC-ωPBE-D3(BJ)": 6.8, "ωB97M-V in C-PCM": 6.9}}], "net_reaction": {"about": "That bond's reaction with the neutral reagent, between separate molecules in the continuum with no explicit water, each at 1 mol/L but for water, which is pure. The form of [OH][Ga]([OH])(<-[OH2])[O][Ga]([OH])([OH])<-[OH2] that is used has OH(Ga) and OH(Ga)(Ga) in place of the named form's O(Ga)(Ga) and OH₂(Ga), since none was found that is clearly lower by ωB97M-V. The form of [NH2][Ga]([OH])([OH])<-[OH2] that is used has NH₃(Ga) and OH(Ga) in place of the named form's NH₂(Ga) and OH₂(Ga), since none was found that is clearly lower by ωB97M-V. Against eight measured equilibria, ωB97M-V's net reactions are 28 kJ/mol (109%) too favourable for the four in which HF replaces a borate's OH, and 6 (47%) off on average for the rest.", "smiles": "N + [OH][Ga]([OH])(<-[OH2])[O][Ga]([OH])([OH])<-[OH2] >> [NH2][Ga]([OH])([OH])<-[OH2] + [OH][Ga]([OH])([OH])<-[OH2]", "free_energy_at_25_C_kJ_per_mol": {"ωB97M-V": -2.6, "PBE0-D3(BJ)": -0.2, "r²SCAN-D4": 2.8, "LC-ωPBE-D3(BJ)": -4.3, "CCSD(T)": -7.1, "ωB97M-V in C-PCM": 7.8}, "energy_without_thermal_terms_by_ωB97M-V_kJ_per_mol": 7.1}, "starts_in_the_search": 10814, "series": ["M(OH)₂(H₂O)–OM(OH)₂(H₂O), in which what changes is the element M", "Ga(OH)₂(H₂O) bound to a metal through O, in which what changes is the group that leaves", "Ga(OH)₂(H₂O)–OGa(OH)₂(H₂O) with each etchant"], "structures_ang": {"the separate cluster": ["O 1.829 2.489 -0.461", "Ga 1.471 0.730 -0.141", "O 2.714 -0.422 0.533", "O 0.746 0.030 -1.801", "O -0.100 0.501 0.913", "Ga -1.628 -0.670 0.683", "O -3.132 0.210 1.251", "O -1.444 -2.190 1.691", "O -1.469 -0.899 -1.173", "H 2.620 2.787 0.013", "H 3.601 -0.238 0.189", "H -0.212 -0.399 -1.641", "H 0.670 0.684 -2.516", "H -3.333 0.975 0.692", "H -0.655 -2.691 1.438", "H -0.054 0.915 1.790", "H -1.624 -1.813 -1.457"], "the reactants' complex": ["O 0.817 -2.308 -1.998", "Ga 0.612 -0.470 -2.112", "O 0.475 0.119 -3.851", "O 1.939 0.357 -1.092", "O -0.989 -0.103 -1.142", "Ga -1.679 -1.195 0.266", "O -0.348 -2.447 0.583", "O -1.868 -0.192 1.818", "O -1.341 2.517 -0.881", "N 1.821 -0.901 1.414", "O -3.269 -1.827 -0.432", "O 0.269 1.156 2.631", "O 1.067 2.522 0.344", "H 0.331 -2.772 -2.696", "H 0.443 1.087 -3.894", "H 2.775 0.458 -1.572", "H 1.435 1.771 -0.187", "H 0.064 -2.655 -0.284", "H -2.708 0.289 1.839", "H -0.479 2.639 -0.397", "H -2.030 2.752 -0.240", "H 2.062 -0.445 0.505", "H 2.638 -1.360 1.824", "H 1.446 -0.175 2.053", "H 0.160 1.473 3.539", "H -3.743 -2.383 0.204", "H 0.826 2.115 1.207", "H -0.585 0.697 2.382", "H -1.196 0.873 -1.052", "H 1.054 -1.593 1.219"], "saddle 1": ["O -0.495 -2.773 1.296", "Ga 0.009 -1.990 -0.307", "O 1.242 -2.929 -1.308", "O -1.438 -1.498 -1.342", "O 0.916 -0.403 0.299", "Ga 0.263 1.353 0.633", "O 1.185 2.278 1.913", "O -1.353 0.917 1.607", "O -0.415 2.170 -0.873", "N 2.714 1.475 -0.858", "O -3.174 -0.088 0.062", "O -0.991 -1.060 3.256", "O -0.515 0.534 -3.017", "H -1.171 -3.457 1.183", "H 1.931 -3.316 -0.747", "H -1.141 -0.852 -2.025", "H 2.679 1.196 -1.842", "H 2.100 2.453 1.650", "H -2.107 0.581 1.012", "H 1.744 -0.212 -0.188", "H 0.066 2.984 -1.085", "H 3.655 1.248 -0.525", "H 2.651 2.496 -0.854", "H 0.395 0.341 -3.288", "H -1.208 0.196 2.307", "H -3.582 0.560 -0.532", "H -0.790 -1.756 2.564", "H -0.181 -0.974 3.781", "H -2.561 -0.639 -0.516", "H -0.427 1.167 -2.254"], "intermediate 1": ["O 2.622 -0.931 0.701", "Ga 1.209 -1.973 0.093", "O 1.580 -3.183 -1.246", "O 0.294 -2.651 1.572", "O 0.037 -0.697 -0.682", "Ga -1.628 0.024 -0.008", "O -1.726 1.856 0.391", "O -2.983 -1.220 0.223", "O 1.251 1.170 -2.151", "N -2.213 0.422 -1.968", "O -0.916 -0.312 1.962", "O 0.706 2.819 -0.062", "O 1.397 1.085 2.062", "H 3.287 -1.445 1.182", "H 2.257 -3.821 -0.976", "H -0.284 -3.391 1.334", "H -1.806 1.994 1.346", "H -0.251 2.554 0.079", "H -2.995 -1.571 1.124", "H 0.514 -0.058 -1.284", "H 1.155 1.872 -1.458", "H -3.155 0.821 -2.007", "H -1.586 1.089 -2.426", "H -2.220 -0.424 -2.544", "H -0.102 0.256 2.088", "H -0.565 -1.247 1.987", "H 2.205 1.017 -2.228", "H 0.724 3.787 -0.086", "H 1.264 1.776 1.378", "H 1.926 0.381 1.604"], "saddle 2": ["O -0.928 -3.071 2.440", "Ga -0.434 -1.534 1.571", "O -0.095 -1.916 -0.302", "O -1.657 -0.131 1.506", "O 1.154 -0.787 2.146", "Ga 1.928 0.995 0.188", "O 3.140 1.293 1.543", "O 0.193 1.632 0.242", "O 2.030 -0.582 -0.824", "N 2.648 2.345 -1.153", "O -0.745 1.448 -2.261", "O -3.796 -0.513 -0.075", "O -1.877 -1.034 -1.979", "H -1.775 -3.408 2.112", "H 2.816 -1.104 -0.603", "H -0.446 1.094 0.756", "H -1.906 0.169 2.393", "H 2.888 0.743 2.300", "H -1.522 -0.126 -2.153", "H 0.773 -1.436 -0.571", "H -2.658 -0.884 -1.393", "H 2.118 2.318 -2.029", "H 3.630 2.168 -1.388", "H 2.593 3.305 -0.798", "H -1.375 2.170 -2.406", "H -3.055 -0.384 0.579", "H -4.278 -1.293 0.237", "H 1.866 -1.441 2.204", "H -0.810 -1.603 -0.957", "H -0.418 1.568 -1.324"], "the products' complex": ["O 1.540 3.321 -0.707", "Ga 1.305 1.696 0.123", "O -0.270 1.812 1.074", "O 1.132 0.353 -1.269", "O 2.758 0.998 1.044", "Ga -0.879 -1.878 0.823", "O -0.901 -0.608 2.172", "O 0.669 -1.903 -0.208", "O -1.362 -3.528 1.495", "N -2.274 -1.243 -0.455", "O 2.848 -1.653 1.463", "O -0.882 0.981 -2.861", "O -2.264 1.671 -0.647", "H 2.401 3.377 -1.148", "H -0.459 0.960 1.542", "H 0.926 -0.587 -0.879", "H 0.404 0.573 -1.926", "H -0.346 -0.869 2.922", "H 1.467 -1.962 0.371", "H 2.952 1.503 1.848", "H -1.081 -4.246 0.909", "H -2.351 -0.210 -0.489", "H -2.071 -1.561 -1.409", "H -3.197 -1.612 -0.207", "H 2.863 -0.665 1.329", "H 3.703 -1.967 1.133", "H -0.670 1.737 -3.430", "H -1.472 1.340 -2.151", "H -1.543 1.828 0.036", "H -2.947 2.341 -0.500"]}, "run_times": ["search by a learned potential (OrbMol-v2) plus a model of solvation (30 atoms): 694 s on 32 vCPUs (AMD EPYC).", "convergence of saddles, with the descents to their ends, by B3LYP-D4 in C-PCM water, in PySCF, 3 runs (30 atoms): 725 to 903 s each on 16 vCPUs (AMD EPYC, Intel Xeon).", "relaxation of the lowest candidates by B3LYP-D4 in C-PCM water, in PySCF, 4 runs (30 atoms): 522 to 575 s each on 16 vCPUs (AMD EPYC, Intel Xeon).", "search by a learned potential (OrbMol-v2) plus a model of solvation, 10 runs (11 to 30 atoms): 32 to 2,242 s each on 16 vCPUs (AMD EPYC, Intel Xeon).", "vibrations by B3LYP-D4 in C-PCM water, in PySCF, 7 runs (30 atoms): 850 to 1,529 s each on 32 vCPUs (AMD EPYC).", "def2-TZVPD single points in PySCF, in four functionals in SMD water, and in ωB97M-V also in C-PCM and a vacuum, 7 runs (30 atoms): 745 to 1,082 s each on 8 vCPUs (AMD EPYC, Intel Xeon).", "relaxation of the lowest candidates by B3LYP-D4 in C-PCM water, in PySCF, 2 runs (17 atoms): 190 to 328 s each on 8 vCPUs (Intel Xeon).", "vibrations by B3LYP-D4 in C-PCM water, in PySCF, 2 runs (17 atoms): 333 to 353 s each on 16 vCPUs (AMD EPYC, Intel Xeon).", "def2-TZVPD single points in PySCF, in four functionals in SMD water, and in ωB97M-V also in C-PCM and a vacuum, 6 runs (4 to 17 atoms): 14 to 477 s each on 4 vCPUs (AMD EPYC).", "relaxation of the lowest candidates by B3LYP-D4 in C-PCM water, in PySCF, 4 runs (4 to 13 atoms): 19 to 157 s each on 4 vCPUs (AMD EPYC, Intel Xeon).", "vibrations by B3LYP-D4 in C-PCM water, in PySCF, 4 runs (4 to 13 atoms): 12 to 186 s each on 4 vCPUs (AMD EPYC).", "search by a learned potential (OrbMol-v2) plus a model of solvation, 2 runs (4 to 10 atoms): 14 to 220 s each on 4 vCPUs (AMD EPYC)."]}